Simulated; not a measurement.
{"formula": "Na3Cd2NpS6", "space_group": "C2/m", "property": "magnetic ground state among collinear orders", "method": {"name": "r²SCAN", "program": "dft", "known_error": "On compounds of Ce, Yb and the actinides in our tests, it told rightly whether a magnet has a net moment or is an antiferromagnet in 29 of 41, and gave moments to 30 of 43 that have no magnetic order."}, "notes": ["The moments are spins alone, and a site's is that within a sphere whose radius is about 0.4 of its atom's shortest bond.", "A label such as S1 counts that element's sites, in the structure's order.", "The values with spin–orbit coupling rest on a further run, with no atom moved and the spins started along c. All the others leave it out. A small change in an actinide's spin doesn't show that the coupling matters little.", "A partly filled 5f shell has several states in r²SCAN, and a calculation can end in one that is up to 0.1 eV per atom above the lowest, with another gap and another ranking of the magnetic orders.", "The moments on neptunium are the spins alone, without the orbital moment, which opposes the spin and is usually as large or larger. The real moments on neptunium, and their order, may be quite different, or they may vanish.", "r²SCAN puts the filled 5f levels of neptunium too high and the empty ones too low, so the real gap may be much wider than r²SCAN's.", "With spin–orbit coupling a gap in r²SCAN is usually too narrow, so it needn't be nearer the real one than the gap without."], "caution": "Some of these results are doubtful; see the notes after them.", "structure": {"cell": {"a": 6.687, "b": 11.59, "c": 7.047, "beta": 108.43}, "sites": [["Na", "2a", 0, 0, 0], ["Na", "4g", 0, 0.3296, 0], ["Cd", "4h", 0, 0.1665, 0.5], ["Np", "2d", 0, 0.5, 0.5], ["S", "4i", 0.2545, 0, 0.7276], ["S", "8j", 0.2376, 0.3387, 0.729]], "relaxed_in": "r²SCAN", "starting_structure": "a calculated one from the Alexandria database"}, "values": {"magnetic_order": "antiferromagnetic", "kind_of_order_is_decided_in_this_method": true, "net_moment_μB_per_formula_unit": 0.0, "site_moments_μB": {"Np": [2.4, -2.4], "S1": [0.08, -0.08], "S2": [0.07, -0.07]}, "with_spin_orbit": {"sizes_of_spin_moments_μB": {"Np": 2.22}}, "without_it_on_the_same_k_points": {"sizes_of_spin_moments_μB": {"Np": 2.4}}, "list_of_orders": [{"order": "the ground state's order (spins opposed in 2/3 of the Np–Np pairs at 6.69 Å and none at 7.05 Å)", "energy_meV_per_magnetic_atom": -2.3}, {"order": "spins opposed in 2/3 of the Np–Np pairs at 6.69 Å and all at 7.05 Å", "energy_meV_per_magnetic_atom": -2.2}, {"order": "spins opposed in none of the Np–Np pairs at 6.69 Å and all at 7.05 Å", "energy_meV_per_magnetic_atom": 0.0}, {"order": "parallel spins", "energy_meV_per_magnetic_atom": 0}]}, "ground_state": {"method": "r²SCAN", "program": "dft", "energy_above_hull_meV_per_atom": 47}, "notes_on_the_results": {"notes": ["By their coarse meshes of k-points, the list's energies can be several meV off.", "Spins are opposed in 2/3 of the Np–Np pairs at 6.69 Å and in none at 7.05 Å. The spins form alternating (010) layers, 5.8 Å apart. With its spins parallel, the net moment is 2.00 μB per formula unit, which counts the spin outside the spheres too.", "This is the lowest state found from seven collinear starts. The list's distances and energies, per Np, are from rougher runs with fewer k-points, on the structure relaxed from parallel spins. With the full k-points, and relaxed only where that promised a gain, this state lies 2.2 meV per Np below parallel spins. Relaxing this order promised next to no gain, so its structure is the one to which the parallel start relaxed. The list leaves out the state without moments, which lies at +1036."]}}